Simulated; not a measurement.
{"formula": "Rb2PbU3O12", "space_group": "R-3m", "property": "spin–orbit splittings at the band edges", "method": {"name": "r²SCAN with spin–orbit coupling", "program": "dft", "known_error": "In our tests on 11 semiconductors with no atom heavier than tellurium, r²SCAN's split-off energies were typically 5% under the measured ones (in Carrier and Wei, arXiv:cond-mat/0403409), while its gaps are usually too narrow, and its spin splittings have had only one test against measurement (Sakano et al., arXiv:1205.3005)."}, "notes": ["The bands, and so the gap, were made self-consistent with spin–orbit coupling, with no atom moved.", "The crystal has an inversion, which with time reversal keeps every level twofold, so no band's spins are split.", "The remaining notes are on the crystal's structure and ground state.", "Where empty 5f levels set the gap, that in r²SCAN can be far narrower than a hybrid functional's, and we haven't tested it against measurement.", "With spin–orbit coupling a gap in r²SCAN is usually too narrow, so it needn't be nearer the real one than the gap without."], "structure": {"cell": {"a": 7.956, "c": 18.795}, "sites": [["Rb", "6c", 0, 0, 0.3786], ["Pb", "3a", 0, 0, 0], ["U", "9d", 0.5, 0, 0.5], ["O", "18h", 0.1273, 0.8727, 0.1856], ["O", "18h", 0.1308, 0.8692, 0.9363]], "relaxed_in": "r²SCAN", "starting_structure": "a calculated one from the Alexandria database"}, "values": {"r²SCAN_gap_without_the_coupling_eV": 2.15, "r²SCAN_gap_with_the_coupling_eV": 1.75, "valence_top_at": "Γ", "conduction_bottom_at": "Γ", "valence_spin_splitting_meV": 0, "valence_spin_splitting_coefficient_α_eV_Å": 0, "conduction_spin_splitting_meV": 0, "conduction_spin_splitting_coefficient_α_eV_Å": 0}, "ground_state": {"method": "r²SCAN", "program": "dft", "energy_above_hull_meV_per_atom": 47, "magnetic_order": "none"}, "notes_on_the_results": {"notes": ["Without the coupling, neither edge is a threefold level that lies clear of the other bands, so no split-off energy is given."]}, "run_times": {"this_property": ["r²SCAN+SOC single point with band energies (18 atoms, 3×3×3 k-mesh, with a search for the band edges over many further k-points): 15 s on 16 vCPUs (Intel Xeon)."]}}